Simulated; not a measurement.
{"formula": "TlBiMgBr6", "space_group": "P-31c", "property": "refractive index and optical absorption", "method": {"name": "r²SCAN+rVV10 by independent particles, moved to HSE06's gap, without excitons, local fields, phonons or spin–orbit coupling", "program": "dft", "known_error": "In our tests on 54 crystals with direct gaps over 1.2 eV, it missed the refractive index measured below the gap by 3% on average, while Abbe numbers were about a quarter too high, and absorption near the edge was often only half the measured."}, "notes": ["If p, d or f levels of Tl and Bi form a band edge, spin–orbit coupling mixes them, which can shrink the spread between polarisations.", "The onsets share the error of HSE06's gap. In our tests on ten halides of Tl or Pb, HSE06 without spin–orbit coupling missed the measured gap by 0.3 eV on average, either way.", "In our tests on five halides of Tl or Pb, HSE06's gap with the coupling was 0.4 to 1.0 eV narrower than the measured one.", "The remaining notes are on the crystal's structure and ground state.", "Without spin–orbit coupling, the gap in r²SCAN+rVV10 of a compound of Pb, Bi or Po can be far wider than the real one, as it is in PbTe and Bi₂Te₃.", "With spin–orbit coupling a gap in r²SCAN+rVV10 is usually too narrow, so it needn't be nearer the real one than the gap without."], "caution": "Some of these results are doubtful; see the notes after them.", "structure": {"cell": {"a": 7.17, "c": 13.883}, "sites": [["Tl", "2b", 0, 0, 0], ["Bi", "2c", "1/3", "2/3", 0.25], ["Mg", "2d", "2/3", "1/3", 0.25], ["Br", "12i", 0.0198, 0.3813, 0.6349]], "relaxed_in": "r²SCAN+rVV10", "starting_structure": "a calculated one from the Alexandria database"}, "values": {"refractive_index_at_long_wavelengths": 2.08, "electronic_permittivity": 4.34, "refractive_index_at_589_nm": 2.19, "refractive_index_at_589_nm_by_polarisation": {"across c": 2.2, "along c": 2.16}, "birefringence_at_long_wavelengths": 0.033, "birefringence_at_589_nm": 0.038, "abbe_number": 14, "onset_of_direct_absorption_at_1_per_μm_eV": 3.74, "onset_above_band_gap_eV": 0.07, "onset_of_direct_absorption_at_10_per_μm_eV": 4.02, "direct_absorption_at_589_nm_per_μm": 0, "efficiency_of_an_ideal_solar_cell_0.5_μm_thick_by_direct_absorption_percent": 0.4}, "ground_state": {"method": "r²SCAN+rVV10", "program": "dft", "energy_above_hull_meV_per_atom": 34, "magnetic_order": "none"}, "notes_on_the_results": {"notes": ["Every transition is moved up by 0.40 eV, which makes the least direct gap 3.68 eV, as in HSE06. That is also its band gap.", "The transition across r²SCAN+rVV10's least direct gap, at Γ, is allowed: its Kane energy 2|p|²/m is 1.74 eV, as a mean over polarisations (0.00 across c and 5.2 along c).", "Some polarisation reaches 1 per μm at 3.69 eV, and at 3.90 eV all of them do, a spread of 0.21 eV. By axis, it is first reached at 3.90 eV across c and 3.69 eV along c.", "Up to 11 eV, the mean ε₂, smoothed by 0.1 eV, has peaks of 6.9 at 5.6 eV and 4.5 at 10.1 eV.", "Spin–orbit coupling, which is left out, narrows the least direct gap by 1.02 eV, and may move the onsets by as much. The Abbe number would be lower, with the edge so near to blue light. A solar cell's efficiency could be far from this one."]}, "run_times": {"this_property": ["HSE06 single point with band energies (18 atoms, 12 k-points, bands at 5 k-points): 65 s on 16 vCPUs (Intel Xeon).", "r²SCAN+rVV10 single point with independent-particle optics (18 atoms, 32 k-points, 186 bands, k·p interpolation between the k-points): 2.1 min on 4 vCPUs (Intel Xeon).", "r²SCAN+rVV10 single point with independent-particle optics (18 atoms, 32 k-points, 1 k-point for the optics, 43 empty bands): 92 s on 4 vCPUs (Intel Xeon).", "Together these used 32 vCPU-minutes."]}}